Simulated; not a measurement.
{"material": "amorphous Mo₅₉Nb₂₅Ti₁₆", "nominal_atomic_percent": {"Mo": 59.0, "Nb": 25.0, "Ti": 16.0}, "how_its_cells_were_made": "The learned potential PET-MAD-S 1.6 cooled 6 melts of about 100 atoms (starting temperature 2000 to 2300 K) at 46 to 160 K/ps, with its pressure corrected to DFT's, to 45% of their starting temperature, and then to 300 K in a few ps. VASP, in r²SCAN at one k-point, without spin, then relaxed each glass's atoms and volume at 0 K. So fast a quench leaves more disorder than a real glass has, and the composition may really crystallise or unmix.", "cell": "Number 4 of 5. One cell's values scatter about the glass's.", "atoms_in_the_cell": {"Mo": 58, "Nb": 24, "Ti": 16}, "structure": {"method": "A learned potential's quench, relaxed in r²SCAN by VASP.", "cubic_cell_side_angstrom": 11.802, "positions_angstrom": {"Mo": [[1.29, 7.02, 5.08], [10.56, 6.61, 4.53], [10.83, 6.64, 11.6], [8.5, 8.42, 4.04], [6.81, 10.3, 11.76], [8.53, 1.3, 0.79], [1.15, 5.31, 8.06], [4.24, 6.99, 0.97], [4.08, 4.84, 7.89], [7.16, 9.67, 8.8], [7.06, 4.87, 7.57], [0.78, 2.57, 5.06], [2.04, 9.79, 6.06], [0.51, 7.31, 2.44], [4.74, 10.22, 5.12], [6.15, 2.99, 11.77], [1.08, 0.53, 6.98], [6.93, 0.69, 10.37], [7.86, 2.08, 6.39], [1.76, 1.83, 2.37], [0.34, 10.53, 2.13], [0.14, 2.59, 8.39], [3.68, 0.02, 7.28], [9.01, 0.53, 8.19], [11.1, 0.57, 0.48], [10.19, 8.5, 2.05], [7.11, 8.11, 1.7], [5.3, 7.87, 3.45], [2.44, 4.96, 5.77], [7.77, 7.17, 8.87], [4.54, 9.5, 7.83], [10.14, 6.31, 8.57], [11.36, 9.66, 11.54], [1.1, 5.46, 0.58], [5.25, 2.72, 6.67], [0.68, 7.44, 9.9], [3.52, 3.58, 4.05], [9.52, 3.64, 7.77], [8.22, 1.21, 3.71], [3.91, 1.33, 11.76], [9.33, 8.76, 6.6], [3.13, 1.16, 4.96], [11.38, 4.6, 6.2], [6.16, 0.34, 1.48], [8.71, 5.99, 6.15], [3.54, 8.77, 10.24], [2.56, 7.48, 7.8], [2.63, 2.76, 7.24], [11.57, 4.47, 10.11], [10.23, 9.14, 9.12], [2.61, 3.67, 9.96], [2.5, 9.11, 3.18], [6.78, 10.35, 3.34], [10.33, 1.31, 5.9], [11.08, 10.58, 6.82], [7.58, 5.97, 3.8], [4.66, 2.08, 9.24], [11.62, 9.05, 4.53]], "Nb": [[6.71, 8.15, 6.05], [3.84, 7.73, 5.58], [1.99, 11.28, 11.79], [0.95, 2.33, 11.44], [8.7, 4.85, 10.3], [1.58, 9.95, 8.92], [7.91, 10.95, 6.05], [3.1, 6.2, 10.32], [9.77, 2.13, 10.29], [4.89, 2.25, 2.47], [1.87, 8.32, 0.45], [3.52, 11.53, 2.77], [5.76, 0.77, 4.79], [11.55, 0.04, 9.58], [7.39, 5.86, 0.5], [10.77, 1.57, 2.95], [0.65, 4.35, 3.17], [8.03, 3.5, 2.0], [5.59, 4.98, 10.28], [6.68, 3.51, 4.47], [9.04, 10.72, 1.6], [8.74, 8.27, 11.3], [5.51, 5.1, 2.33], [3.3, 4.03, 0.89]], "Ti": [[11.74, 7.77, 7.14], [5.26, 7.08, 8.26], [5.85, 7.88, 10.89], [4.54, 9.71, 1.16], [10.58, 3.63, 0.81], [5.33, 5.57, 5.41], [0.82, 11.58, 4.35], [9.68, 3.81, 4.42], [2.32, 1.0, 9.41], [4.53, 11.12, 10.15], [6.18, 0.2, 7.81], [9.11, 11.05, 10.61], [2.91, 6.17, 3.09], [9.84, 10.86, 4.17], [9.67, 5.94, 2.07], [7.15, 2.75, 9.03]]}}, "density": {"method": "The volume that VASP's r²SCAN gave after the learned potential's quench.", "known_error": "Against 31 measured amorphous metals it was 3% high on average, and its root-mean-square error in a change was 9%.", "g_per_cm3": 8.65}, "resistivity": {"method": "Calculated by the Kubo–Greenwood formula, in r²SCAN without spin, by our plane-wave PAW DFT code, at 500 eV on a shifted 3×3×3 mesh. The formula's delta function is broadened to a half-width of 0.1 eV at 1/e of its height. The conductivity is averaged over the axes. The structure is VASP's relaxed one, with no thermal motion, so the temperature enters only by the Fermi function. Spin–orbit coupling, localisation beyond the cell, and a real sample's impurities, voids and surfaces are left out.", "known_error": "It narrowly missed our bar on 93 measured amorphous metals with under 40% of Mn, Fe and Co. It was about 10% low on average, and the root-mean-square error of the logarithm was 26% (32% among films), against 53% for one constant. By a split made afterwards, the 71 that are based on transition metals give 21% against 28%, with 83% of clearly different pairs in the right order, where our bar is 85%. All ten that measure over 300 µΩ cm came out at 0.4 to 0.7 of that. Only one of the 93 held nitrogen, and none was a boride or phosphide of an early transition metal.", "cautions": ["Some of these results are doubtful; see the notes after them."], "at_300_k_microohm_cm": 113.0, "at_other_broadenings_microohm_cm": {"0.05 eV": 116.0, "0.2 eV": 110.0, "0.4 eV": 107.0}, "notes_on_the_results": {"cautions": ["In this cell, the program found no broadening at which the conductivity is level at 300 K.", "Among the checked alloys that were calculated at 100 to 200 µΩ cm, one constant did as well as this method (22%), so a small difference from another such alloy may not be real."]}}, "density_of_states": {"method": "Our sums over the same levels, in r²SCAN without spin, by our plane-wave PAW DFT code, each broadened by exp(−x²/s²) with s = 0.15 eV, and counting both spins.", "known_error": "It wasn't checked against measurements. A measured Sommerfeld coefficient is larger than the bare one, by the electrons' coupling to vibrations and spins.", "at_the_fermi_level_per_ev_and_atom": 0.9}, "run_times": ["r²SCAN ground state and Kubo–Greenwood sums in our DFT code (98 atoms): 388 s on 16 vCPUs (AMD EPYC)."]}